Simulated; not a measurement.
{"formula": "CaEuI4", "space_group": "P2/m", "property": "Bader charges", "method": {"name": "r²SCAN+rVV10, with Bader's analysis of the density", "program": "our DFT code", "known_error": "In our tests on over 100 crystals, our DFT code's and VASP's mean charges of an element differed by 0.01 e in the median, and by about 0.3 e at most, in perchlorates, where our DFT code's match a calculation with all the electrons."}, "notes": ["A Bader charge is not an oxidation state: in a salt it's usually smaller, and in an alloy it also counts how the atoms share the space.", "Our own script averages the atoms' charges, and gives any maximum of the density on a bond between two like atoms of a non-metal or metalloid to those atoms.", "The values leave out spin–orbit coupling.", "The remaining notes are on the crystal's structure and ground state.", "r²SCAN can make the volume of a compound of divalent Eu 5% too small.", "r²SCAN puts europium's filled 4f states too high, so the real gap may be much wider than r²SCAN's.", "With spin–orbit coupling a gap in r²SCAN+rVV10 is usually too narrow, so it needn't be nearer the real one than the gap without.", "r²SCAN+rVV10 can choose the wrong magnetic order, or give one to a crystal that really has none."], "caution": "The crystal's structure or ground state is in some doubt; see the notes after the results.", "values": {"mean_charges_e": {"Ca": 1.52, "Eu": 1.46, "I": -0.75}, "mean_basin_volumes_Å3": {"Ca": 14.7, "Eu": 22.0, "I": 53.1}}, "structure": {"cell": {"a": 7.918, "b": 4.557, "c": 7.48, "beta": 110.5}, "sites": [["Ca", "1a", 0, 0, 0], ["Eu", "1e", 0.5, 0.5, 0], ["I", "2m", 0.2385, 0, 0.7426], ["I", "2n", 0.2421, 0.5, 0.2535]], "relaxed_in": "r²SCAN+rVV10", "starting_structure": "a calculated one from the Alexandria database"}, "ground_state": {"method": "r²SCAN+rVV10", "program": "our DFT code", "energy_above_hull_meV_per_atom": 10, "magnetic_order": "ferromagnetic", "kind_of_order_is_decided_in_this_method": false}, "notes_on_the_results": {"notes": ["The remaining notes are on the crystal's structure and ground state.", "The magnetic order is undecided, since the lowest states are too close to rank with confidence.", "The gap depends on the order: in r²SCAN+rVV10 and on the same k-points, another state, with opposed spins and no net moment, has a gap that is 0.10 eV wider."]}, "run_times": {"this_property": ["Our DFT code, r²SCAN+rVV10 single point with Bader charges (6 atoms, 160 k-points, spin-polarised): 21 s on 16 vCPUs (AMD EPYC)."]}}